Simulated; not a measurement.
{"series": "The ions of MCl5(OMe2), in the gas", "what_changes": "the central atom, M", "about": "These values are gathered from the members' own records, and the series may have further members that aren't given here. A pair of members is compared in the methods that have both. The methods disagree on it if two put it in opposite orders, each by more than any stated margin, and it's otherwise too close to tell if one is within that margin. Signs are counted likewise. A percentage is null where the mean size is within the margin. Agreement between methods doesn't show that they're right.", "quantities": [{"quantity": "the vertical ionisation energy, in eV", "methods_and_checks": ["Single points in PySCF, in a triple-zeta basis with diffuse functions (quadruple zeta for CCSD(T)), on ωB97X-D3(BJ) structures, with a shared spin–orbit shift and, unless the value is vertical, zero-point energy. A member may never have been made. The check that follows covers only the members that are marked as within it. On 24 measured vertical ionisation energies of transition metals' compounds (d⁰ and d¹⁰ halides and oxides, metallocenes and two carbonyls), ωB97M-V is off by a mean of 0.22 eV (2.3%), which passes the limit of 5% that was set beforehand, as do its trends."], "members": [{"member": "NbCl5(OMe2)", "ωB97M-V": 10.57, "PBE0-D3(BJ)": 10.08, "r²SCAN-D4": 9.77, "B2GP-PLYP-D3(BJ)": 10.39}, {"member": "MoCl5(OMe2)", "note": "ωB97M-V lies 0.38 eV outside the other functionals' range for this value, so the main value is unsure. In smaller compounds of transition metals where it did so, CCSD(T) usually lay towards the others.", "ωB97M-V": 9.1, "PBE0-D3(BJ)": 8.72, "r²SCAN-D4": 8.32, "B2GP-PLYP-D3(BJ)": 8.28}, {"member": "WCl5(OMe2)", "note": "ωB97M-V lies 0.35 eV outside the other functionals' range for this value, so the main value is unsure. In smaller compounds of transition metals where it did so, CCSD(T) usually lay towards the others.", "ωB97M-V": 8.47, "PBE0-D3(BJ)": 8.12, "r²SCAN-D4": 7.83, "B2GP-PLYP-D3(BJ)": 7.9}], "agreement": {"margin": 0.05, "all methods": {"on_each_member's_sign": {"agree": 3, "disagree": 0}, "on_each_pair's_order": {"agree": 3, "disagree": 0}}, "PBE0-D3(BJ) against ωB97M-V": {"on_each_member's_sign": {"agree": 3, "disagree": 0}, "on_each_pair's_order": {"agree": 3, "disagree": 0}, "mean_difference": -0.407, "mean_absolute_difference_as_percent_of_the_mean_size": 4.3, "mean_absolute_difference_in_changes_between_members_as_percent_of_their_mean_size": 6.7}, "r²SCAN-D4 against ωB97M-V": {"on_each_member's_sign": {"agree": 3, "disagree": 0}, "on_each_pair's_order": {"agree": 3, "disagree": 0}, "mean_difference": -0.74, "mean_absolute_difference_as_percent_of_the_mean_size": 7.9, "mean_absolute_difference_in_changes_between_members_as_percent_of_their_mean_size": 7.6}, "B2GP-PLYP-D3(BJ) against ωB97M-V": {"on_each_member's_sign": {"agree": 3, "disagree": 0}, "on_each_pair's_order": {"agree": 3, "disagree": 0}, "mean_difference": -0.523, "mean_absolute_difference_as_percent_of_the_mean_size": 5.6, "mean_absolute_difference_in_changes_between_members_as_percent_of_their_mean_size": 30.5}}}, {"quantity": "the adiabatic ionisation energy, in eV", "methods_and_checks": ["Single points in PySCF, in a triple-zeta basis with diffuse functions (quadruple zeta for CCSD(T)), on ωB97X-D3(BJ) structures, with a shared spin–orbit shift and, unless the value is vertical, zero-point energy. A member may never have been made. Each ion has the lowest form that any start reached. Other isomers weren't searched for, and may lie lower. The check that follows covers only the members that are marked as within it. On 23 measured adiabatic ionisation energies of transition metals' compounds (small oxides, carbonyls, Cp compounds and three monofluorides), ωB97M-V is off by a mean of 0.22 eV (2.9%), which passes the limit of 5% that was set beforehand, as do its trends."], "members": [{"member": "NbCl5(OMe2)", "ωB97M-V": 9.55, "PBE0-D3(BJ)": 9.39, "r²SCAN-D4": 9.36, "B2GP-PLYP-D3(BJ)": 9.49}, {"member": "MoCl5(OMe2)", "note": "ωB97M-V lies 0.33 eV outside the other functionals' range for this value, so the main value is unsure. In smaller compounds of transition metals where it did so, CCSD(T) usually lay towards the others.", "ωB97M-V": 8.93, "PBE0-D3(BJ)": 8.59, "r²SCAN-D4": 8.29, "B2GP-PLYP-D3(BJ)": 8.25}, {"member": "WCl5(OMe2)", "note": "ωB97M-V lies 0.31 eV outside the other functionals' range for this value, so the main value is unsure. In smaller compounds of transition metals where it did so, CCSD(T) usually lay towards the others.", "ωB97M-V": 8.27, "PBE0-D3(BJ)": 7.95, "r²SCAN-D4": 7.73, "B2GP-PLYP-D3(BJ)": 7.79}], "agreement": {"margin": 0.05, "all methods": {"on_each_member's_sign": {"agree": 3, "disagree": 0}, "on_each_pair's_order": {"agree": 3, "disagree": 0}}, "PBE0-D3(BJ) against ωB97M-V": {"on_each_member's_sign": {"agree": 3, "disagree": 0}, "on_each_pair's_order": {"agree": 3, "disagree": 0}, "mean_difference": -0.273, "mean_absolute_difference_as_percent_of_the_mean_size": 3.1, "mean_absolute_difference_in_changes_between_members_as_percent_of_their_mean_size": 14.1}, "r²SCAN-D4 against ωB97M-V": {"on_each_member's_sign": {"agree": 3, "disagree": 0}, "on_each_pair's_order": {"agree": 3, "disagree": 0}, "mean_difference": -0.457, "mean_absolute_difference_as_percent_of_the_mean_size": 5.1, "mean_absolute_difference_in_changes_between_members_as_percent_of_their_mean_size": 35.2}, "B2GP-PLYP-D3(BJ) against ωB97M-V": {"on_each_member's_sign": {"agree": 3, "disagree": 0}, "on_each_pair's_order": {"agree": 3, "disagree": 0}, "mean_difference": -0.407, "mean_absolute_difference_as_percent_of_the_mean_size": 4.6, "mean_absolute_difference_in_changes_between_members_as_percent_of_their_mean_size": 48.4}}}, {"quantity": "the adiabatic electron affinity, in eV", "methods_and_checks": ["Single points in PySCF, in a triple-zeta basis with diffuse functions (quadruple zeta for CCSD(T)), on ωB97X-D3(BJ) structures, with a shared spin–orbit shift and, unless the value is vertical, zero-point energy. A member may never have been made. Each ion has the lowest form that any start reached. Other isomers weren't searched for, and may lie lower. The check that follows covers only the members that are marked as within it. On 36 measured adiabatic electron affinities of transition metals' compounds (mostly oxides and carbonyls, with only two halides), ωB97M-V is off by a mean of 0.20 eV (9.8%), which passes the limit of 12% that was set beforehand, as do its trends."], "members": [{"member": "NbCl5(OMe2)", "ωB97M-V": 3.16, "PBE0-D3(BJ)": 2.88, "r²SCAN-D4": 2.68, "B2GP-PLYP-D3(BJ)": 2.78}, {"member": "MoCl5(OMe2)", "note": "ωB97M-V lies 0.34 eV outside the other functionals' range for this value, so the main value is unsure. In smaller compounds of transition metals where it did so, CCSD(T) usually lay towards the others.", "ωB97M-V": 4.15, "PBE0-D3(BJ)": 3.82, "r²SCAN-D4": 3.59, "B2GP-PLYP-D3(BJ)": 3.69}, {"member": "WCl5(OMe2)", "note": "ωB97M-V lies 0.31 eV outside the other functionals' range for this value, so the main value is unsure. In smaller compounds of transition metals where it did so, CCSD(T) usually lay towards the others.", "ωB97M-V": 3.38, "PBE0-D3(BJ)": 3.07, "r²SCAN-D4": 2.9, "B2GP-PLYP-D3(BJ)": 3.04}], "agreement": {"margin": 0.05, "all methods": {"on_each_member's_sign": {"agree": 3, "disagree": 0}, "on_each_pair's_order": {"agree": 3, "disagree": 0}}, "PBE0-D3(BJ) against ωB97M-V": {"on_each_member's_sign": {"agree": 3, "disagree": 0}, "on_each_pair's_order": {"agree": 3, "disagree": 0}, "mean_difference": -0.307, "mean_absolute_difference_as_percent_of_the_mean_size": 8.6, "mean_absolute_difference_in_changes_between_members_as_percent_of_their_mean_size": 5.1}, "r²SCAN-D4 against ωB97M-V": {"on_each_member's_sign": {"agree": 3, "disagree": 0}, "on_each_pair's_order": {"agree": 3, "disagree": 0}, "mean_difference": -0.507, "mean_absolute_difference_as_percent_of_the_mean_size": 14.2, "mean_absolute_difference_in_changes_between_members_as_percent_of_their_mean_size": 8.1}, "B2GP-PLYP-D3(BJ) against ωB97M-V": {"on_each_member's_sign": {"agree": 3, "disagree": 0}, "on_each_pair's_order": {"agree": 3, "disagree": 0}, "mean_difference": -0.393, "mean_absolute_difference_as_percent_of_the_mean_size": 11.0, "mean_absolute_difference_in_changes_between_members_as_percent_of_their_mean_size": 12.1}}}, {"quantity": "the peak of the total cross section for ionisation by electrons, in Å²", "methods_and_checks": ["The binary-encounter-Bethe (BEB) model, on PySCF's Hartree–Fock orbitals with its threshold moved to DFT's ionisation energy, or on G₀W₀'s levels from ωB97X-D3(BJ). Both have core potentials beyond Ne. On 1 measured peak cross section of a transition metal's compound, BEB on Hartree–Fock's levels is off by 0.30 Å² (2.0%), but that is too few to judge."], "members": [{"member": "NbCl5(OMe2)", "BEB on Hartree–Fock's levels": 25.3, "BEB on G₀W₀'s levels": 29.9}, {"member": "MoCl5(OMe2)", "BEB on Hartree–Fock's levels": 25.7, "BEB on G₀W₀'s levels": 30.6}, {"member": "WCl5(OMe2)", "BEB on Hartree–Fock's levels": 25.7, "BEB on G₀W₀'s levels": 30.6}], "agreement": {"BEB on G₀W₀'s levels against BEB on Hartree–Fock's levels": {"on_each_member's_sign": {"agree": 3, "disagree": 0}, "on_each_pair's_order": {"agree": 2, "disagree": 0, "too_close_to_tell": 1}, "mean_difference": 4.8, "mean_absolute_difference_as_percent_of_the_mean_size": 18.8, "mean_absolute_difference_in_changes_between_members_as_percent_of_their_mean_size": 75.0}}}, {"quantity": "the mean static electronic polarisability, in Å³", "methods_and_checks": ["ωB97M-V without its VV10 term, in PySCF, with all electrons in x2c-TZVPPall and diffuse functions. The polarisability is the electronic part alone, from the dipole in small static fields. The check that follows covers only the members that are marked as within it. On 16 measured polarisabilities (of hydrides, halides, three metallocenes and OsO4), ωB97M-V is off by a mean of 0.31 Å³ (3.6%), which passes the limit of 6% that was set beforehand, as do its trends."], "members": [{"member": "NbCl5(OMe2)", "ωB97M-V": 22.6}, {"member": "MoCl5(OMe2)", "ωB97M-V": 23.3}, {"member": "WCl5(OMe2)", "ωB97M-V": 22.6}]}]}